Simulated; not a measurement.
{"formula": "Sr2Co5B4", "space_group": "Fmmm", "property": "Bader charges", "method": {"name": "r²SCAN, with Bader's analysis of the density", "program": "our DFT code", "known_error": "In our tests on over 100 crystals, our DFT code's and VASP's mean charges of an element differed by 0.01 e in the median, and by about 0.3 e at most, in perchlorates, where our DFT code's match a calculation with all the electrons."}, "notes": ["Sites are numbered by element in the order of the structure's list, and are given only where an element's atoms differ by 0.05 e or more.", "A Bader charge is not an oxidation state: in a salt it's usually smaller, and in an alloy it also counts how the atoms share the space.", "Our own script averages the atoms' charges, and gives any maximum of the density on a bond between two like atoms of a non-metal or metalloid to those atoms.", "Electrons between the atoms, as in an electride, count as an atom's unless the density has a maximum there.", "The remaining notes are on the crystal's structure and ground state.", "r²SCAN puts the magnetic metals Cr, Fe and Co too low in energy beside many of their compounds, so one that has been made can seem unstable, most of all where that element is among its competing phases."], "caution": "The crystal's structure or ground state is in some doubt; see the notes after the results.", "values": {"mean_charges_e": {"Sr": 1.3, "Co": -0.12, "B": -0.5}, "charges_of_unlike_sites_e": {"Co1": -0.19, "Co2": -0.09, "Co3": -0.12}, "mean_basin_volumes_Å3": {"Sr": 15.6, "Co": 12.2, "B": 9.8}}, "structure": {"cell": {"a": 5.18, "b": 9.679, "c": 10.495}, "sites": [["Sr", "8i", 0, 0, 0.3541], ["Co", "4a", 0, 0, 0], ["Co", "8e", 0.25, 0.25, 0], ["Co", "8f", 0.25, 0.25, 0.25], ["B", "16m", 0, 0.1674, 0.1258]], "relaxed_in": "r²SCAN", "starting_structure": "a calculated one from the Alexandria database"}, "ground_state": {"method": "r²SCAN", "program": "our DFT code", "energy_above_hull_meV_per_atom": 112, "magnetic_order": "ferrimagnetic", "kind_of_order_is_decided_in_this_method": false}, "notes_on_the_results": {"notes": ["The remaining notes are on the crystal's structure and ground state.", "The magnetic order is undecided, since the lowest states are too close to rank with confidence. DFT often gives a metal weak moments that the real one lacks, so this one's may not be real."]}, "run_times": {"this_property": ["Our DFT code, r²SCAN single point with Bader charges (11 atoms, 768 k-points, spin-polarised): 52 s on 16 vCPUs (AMD EPYC)."]}}